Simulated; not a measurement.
{"formula": "K4SrU3O12", "space_group": "Im-3m", "property": "effective masses", "method": {"name": "r²SCAN without spin–orbit coupling or phonons, as the bare bands' conductivity masses, averaged over each edge's carriers at 300 K", "program": "The DFT code and BoltzTraP2 26.3.1"}, "notes": ["The distance to the next band is the least at one k-point, among the states within 0.1 eV of the edge.", "A density-of-states mass gives the effective density of states at 300 K, and can lie under the conductivity mass where a band isn't parabolic.", "Values are capped at 50 mₑ. A heavier mass is only rough, and the interpolation's noise can make it far too light.", "The calculated cell is nearly 4 copies of a smaller one. That folds the bands, so the next band can be the same one, brought from another wavevector.", "In reality an actinide's 5f bands are much changed by spin–orbit coupling and by correlation, which are left out, so the figures for any edge that is made of them are only a rough guide.", "The remaining notes are on the crystal's structure and ground state.", "Where empty 5f levels set the gap, that in r²SCAN can be far narrower than a hybrid functional's, and we haven't tested it against measurement.", "With spin–orbit coupling a gap in r²SCAN is usually too narrow, so it needn't be nearer the real one than the gap without."], "caution": "Some of these results are doubtful; see the notes after them.", "structure": {"cell": {"a": 8.702}, "sites": [["K", "8c", 0.25, 0.25, 0.25], ["Sr", "2a", 0, 0, 0], ["U", "6b", 0, 0.5, 0.5], ["O", "12d", 0.25, 0, 0.5], ["O", "12e", 0.2785, 0, 0]], "relaxed_in": "r²SCAN", "starting_structure": "a measured one from the Crystallography Open Database"}, "values": {"electron_mass_mₑ": "over 50", "electron_density_of_states_mass_mₑ": 19, "effective_density_of_conduction_states_at_300_K_per_cm3": 2.1e+21, "distance_to_the_next_conduction_band_eV": 0.0, "hole_mass_mₑ": 2.4, "hole_density_of_states_mass_mₑ": 7.8, "effective_density_of_valence_states_at_300_K_per_cm3": 5.4e+20, "distance_to_the_next_valence_band_eV": 0.0}, "ground_state": {"method": "r²SCAN", "program": "dft", "energy_above_hull_meV_per_atom": 0, "magnetic_order": "none"}, "notes_on_the_results": {"notes": ["Electrons: 63 mₑ in all directions. Their density-of-states mass, with all bands and valleys, is 19.3 mₑ. At the edge's own wavevector, the next band lies 0.07 eV higher. Among the states within 0.1 eV of the edge, that vertical distance falls to zero.", "Three bands meet at the valence top."], "on_the_method": {"known_error": "We have no test on bands as narrow as its electrons', whose masses depend strongly on the functional, and whose real carriers often hop as small polarons."}}, "run_times": {"this_property": ["r²SCAN single point with band energies, 2 runs (20 atoms, 3×3×3 k-mesh): 11 s (bands at 1 k-point) and 12 s (bands at 16 k-points) on 4 vCPUs (AMD EPYC).", "r²SCAN single point with band energies, 5 runs (20 atoms, 3×3×3 k-mesh): from 15 s (bands at 73 k-points) to 40 s (bands at 320 k-points) on 16 vCPUs (AMD EPYC), summing to 2.2 min.", "BoltzTraP2, band interpolation and Boltzmann transport (20 atoms, 15 bands, 343 irreducible k-points): 17 s on 4 vCPUs (AMD EPYC).", "Together these used 38 vCPU-minutes."]}}